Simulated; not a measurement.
{"reaction": "[MnBr2]2 → 2 MnBr2", "what": "Splitting the dimer of manganese dibromide, in the gas", "about": "Each species is calculated as one uncharged molecule in vacuum, in its lowest form found, whatever its form in a real solid, liquid or vapour. Molecules are chosen to fill series, and some have never been made.", "series": ["Splitting the dimer of MBr2, in the gas", "Splitting the dimer of MnZ2, in the gas"], "method": {"program": "The DFT code, in Gaussian basis sets, with all electrons and scalar relativity (X2C).", "structures": "Shapes, conformers and spins were searched with the learned potential OrbMol-v2. The lowest few of each spin were then relaxed in PBE0-D3(BJ), which also gave the harmonic vibrations. That used x2c-TZVPPall on C and H, and the energies' basis on other atoms.", "energies": "Single points on those structures, each with a search for lower electronic states, in x2c-TZVPPall (quadruple zeta from K on) with added diffuse functions, and with no counterpoise correction. Open shells are unrestricted, and so is a singlet where that lowers it. Each species has the spin that is lowest in ωB97M-V, which is the main method. ωB97M(2) is a double hybrid. Its second-order term can fail badly for a partly filled d shell, above all in the first row.", "thermal_terms": "An ideal gas at 1 bar, of rigid rotors with PBE0-D3(BJ)'s unscaled harmonic vibrations. The entropy of modes under about 100 cm⁻¹ is damped by Grimme's formula. Only one conformer counts, so entropies and free energies of floppy molecules are rough. All the methods share these terms, and the spin–orbit shift.", "charges_and_bond_orders": "Intrinsic charges and spin populations come from the DFT code's own form of intrinsic atomic orbitals, and bond orders are Wiberg–Mayer indices in similar orbitals.", "spin_orbit_coupling": "Only degenerate radicals' first-order lowering is counted, from their PBE0 orbitals, or for a free atom from the DFT code's built-in PBE atom."}, "check_against_measurements": "This reaction counts as unchecked, as the check had too few cases like it. On 20 measured enthalpies of splitting dimers (halides of Li, Na, K, Al, Ga, In, Sn and Fe, and Al2Me6), ωB97M-V is off by a mean of 5 kJ/mol (3.1%), and passes the marks that were set beforehand.", "check_of_the_search": "Of 139 random reactions that were searched again, with 2.5 times the effort and other random starts, 0 of 263 species and 2 of 32 saddles came out over 4 kJ/mol lower. The largest fall in a barrier was 41 kJ/mol (13%). The reaction enthalpies moved by a mean of 0.1 kJ/mol (0.04%). That leaves out 1 whose repeat hadn't ended.", "doubts": ["Some of these results are doubtful; see the notes after them."], "products_less_reactants": {"enthalpy_at_298_K_kJ_per_mol": {"ωB97M-V": 148.4, "PBE0-D3(BJ)": 142.6, "r²SCAN-D4": 141.7, "ωB97M(2)": 147.8}, "agreement": "The 4 values agree on its sign. They span 7 kJ/mol, or 4% of ωB97M-V's.", "no_value": {"CCSD(T)": "A species has opposed spins, which this run wasn't set up to hold."}, "its_parts_kJ_per_mol": {"ωB97M-V electronic energy": 150.8, "spin–orbit shift": 0.0, "PBE0-D3(BJ) zero-point energy": -1.7, "heating to 298 K": -0.7}, "PBE0-D3(BJ)_entropy_at_298_K_J_per_mol_K": 167, "ωB97M-V_Gibbs_energy_at_1_bar_kJ_per_mol": {"298 K": 98, "500 K": 63, "700 K": 28}, "D3(BJ)_dispersion's_part_of_PBE0's_value_kJ_per_mol": 15.8}, "ceilings_on_the_rate": {"method": "A rough ceiling, as no path was searched: the equilibrium constant, times the rate at which the two products would rejoin if every collision of hard spheres 5 Å across did so, and at most kT/h. A barrier to rejoining, a change of spin or the need to line up makes the real rate lower, perhaps by powers of ten. It's the forward rate alone, in the high-pressure limit, so a small molecule at a reactor's pressure can be far slower, and a surface far faster. The rates aren't checked against measurements, and an error of 10 kJ/mol changes one 8-fold at 300 °C. The methods share their entropies, whose error can be tenfold too, and isn't in the spread.", "200 °C": {"log10_of_the_rate_per_s": {"ωB97M-V": 1.8, "PBE0-D3(BJ)": 2.4, "r²SCAN-D4": 2.5, "ωB97M(2)": 1.9}, "spread_across_methods_in_powers_of_ten": 0.7, "in_ωB97M-V": {"set_by": "the products' parting", "ΔH_kJ_per_mol": 147, "log10_of_the_prefactor_of_exp(−ΔH/RT)_per_s": 18.0}}, "300 °C": {"log10_of_the_rate_per_s": {"ωB97M-V": 4.7, "PBE0-D3(BJ)": 5.2, "r²SCAN-D4": 5.3, "ωB97M(2)": 4.7}, "spread_across_methods_in_powers_of_ten": 0.6, "in_ωB97M-V": {"set_by": "the products' parting", "ΔH_kJ_per_mol": 146, "log10_of_the_prefactor_of_exp(−ΔH/RT)_per_s": 18.0}}, "400 °C": {"log10_of_the_rate_per_s": {"ωB97M-V": 6.7, "PBE0-D3(BJ)": 7.1, "r²SCAN-D4": 7.2, "ωB97M(2)": 6.7}, "spread_across_methods_in_powers_of_ten": 0.5, "in_ωB97M-V": {"set_by": "the products' parting", "ΔH_kJ_per_mol": 145, "log10_of_the_prefactor_of_exp(−ΔH/RT)_per_s": 17.9}}}, "species": [{"species": "[MnBr2]2", "name": "manganese dibromide dimer", "formula": "Br4Mn2", "spin": "singlet", "⟨S²⟩_in_ωB97M-V": 4.993, "spins_tried": ["singlet", "triplet", "septet", "undecet"], "electronic_energies_of_other_low_spins_over_this_one_kJ_per_mol": {"undecet": {"ωB97M-V": 6.5, "PBE0-D3(BJ)": 7.3, "r²SCAN-D4": 10.5, "ωB97M(2)": 7.0}}, "starts_relaxed": {"by the learned potential": 116, "by DFT, until clearly higher": 6}, "in_PBE0-D3(BJ)": {"bonds_to_the_centre": [{"ligand": "Br", "count": 2, "binds": "bridging", "distances_Å": {"Mn–Br": [2.507, 2.508]}, "sum_of_those_bonds'_orders": 0.72, "ligand's_intrinsic_charge_e": -0.58}, {"ligand": "Br", "count": 2, "distances_Å": {"Mn–Br": 2.326}, "bond_order": 0.66, "relaxed_force_constant_N_per_m": 185, "ligand's_intrinsic_charge_e": -0.61}], "angles_degrees": {"Br–Mn–Br": [99, 131]}, "distance_between_the_centres_Å": 3.261, "bond_order_between_the_centres": 0.03, "centre's_charge_e": {"intrinsic": 1.2, "Bader": 1.27}, "centre's_intrinsic_spin_population": 4.79, "dipole_moment_D": 0.0, "highest_filled_level_eV": -7.87, "orbital_gap_eV": 5.33, "zero_point_energy_kJ_per_mol": 10.4, "entropy_at_298_K_J_per_mol_K": 457, "strongest_harmonic_infrared_bands_[cm⁻¹,km/mol]": [[156, 7], [242, 48], [327, 182]], "atoms_Å": "Mn 0.000 0.000 0.000; Br 1.706 1.811 0.316; Br -1.899 -0.523 1.238; Mn 2.663 0.732 -1.735; Br 0.956 -1.078 -2.052; Br 4.563 1.253 -2.971"}}, {"species": "MnBr2", "name": "manganese dibromide", "formula": "Br2Mn", "spin": "sextet", "⟨S²⟩_in_ωB97M-V": 8.759, "spins_tried": ["doublet", "quartet", "sextet"], "starts_relaxed": {"by the learned potential": 22, "by DFT, until clearly higher": 10}, "in_PBE0-D3(BJ)": {"bonds_to_the_centre": [{"ligand": "Br", "count": 2, "distances_Å": {"Mn–Br": 2.317}, "bond_order": 0.63, "relaxed_force_constant_N_per_m": 193, "ligand's_intrinsic_charge_e": -0.62}], "angles_degrees": {"Br–Mn–Br": [180]}, "centre's_charge_e": {"intrinsic": 1.23, "Bader": 1.26}, "centre's_intrinsic_spin_population": 4.89, "dipole_moment_D": 0.0, "highest_filled_level_eV": -8.1, "orbital_gap_eV": 5.17, "zero_point_energy_kJ_per_mol": 4.3, "entropy_at_298_K_J_per_mol_K": 312, "strongest_harmonic_infrared_bands_[cm⁻¹,km/mol]": [[393, 107]], "atoms_Å": "Mn 0.000 0.000 0.000; Br 2.168 -0.196 0.795; Br -2.168 0.196 -0.795"}}], "notes_on_the_results": {"doubts": ["In ωB97M-V, [MnBr2]2 is a mixture of spins (⟨S²⟩ is 4.99, against 0.00 for a pure singlet), and its energy isn't corrected for that.", "In ωB97M-V the undecet of [MnBr2]2 is only 6 kJ/mol higher, which is too little to be sure of its spin."], "remarks": ["The dimer is bridged by 2 Br."]}, "run_times": ["search over shapes, conformers and spins, with the learned potential OrbMol-v2, 2 runs (3 to 6 atoms): 14 to 125 s each on 4 vCPUs (AMD EPYC).", "PBE0-D3(BJ) relaxations and vibrations, in the DFT code (6 atoms): 5,420 s on 16 vCPUs (Intel Xeon).", "single points in four functionals, with PBE0's charges and bond orders, in the DFT code, 2 runs (6 atoms): 157 to 857 s each on 8 vCPUs (AMD EPYC).", "PBE0-D3(BJ) relaxations and vibrations, in the DFT code (3 atoms): 2,182 s on 4 vCPUs (AMD EPYC).", "single points in four functionals, with PBE0's charges and bond orders, in the DFT code (3 atoms): 63 s on 4 vCPUs (AMD EPYC).", "CCSD(T) in a triple-zeta basis, and MP2 in a quadruple-zeta one, in the DFT code, 2 runs (6 atoms): 8,110 to 12,073 s each on 16 vCPUs (AMD EPYC, Intel Xeon).", "CCSD(T) in a triple-zeta basis, and MP2 in a quadruple-zeta one, in the DFT code (3 atoms): 37 s on 8 vCPUs (AMD EPYC)."]}